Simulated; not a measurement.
{"formula": "NiCu5Zn6", "space_group": "Cmmm", "property": "relaxed structure and formation energy", "method": {"name": "r²SCAN", "program": "dft", "known_error": "On alloys and other crystals with few anions or none in our tests, it missed measured formation enthalpies by 0.05 eV per atom and volumes by 1.5% on average. Its competing phases and elements may have used any of our builds. Put on one zero, their energies agreed within 0.13 meV per atom in nine of ten, but about one magnetic run in fifty ended in another state."}, "notes": ["A learned potential took the relaxation's first steps, and DFT finished it. No distortion of lower symmetry was looked for, except any that an order of spins or orbitals brings, so the crystal may be unstable against one.", "The hull is built from a list of measured and predicted phases of these elements, in the same method. Most of those were relaxed by a learned potential and then loosely by DFT, which in a few left the potential's cell as it was.", "In our tests the cohesive energies of 22 transition metals missed by 0.4 eV per atom on average, and a compound carries its elements' errors in proportion.", "The states at the Fermi level are averaged over about 0.1 eV.", "A label such as Cu1 counts that element's sites, in the structure's order.", "The formation energy is relative to ferromagnetic fcc Ni, fcc Cu and hcp Zn."], "caution": "Some of these results are doubtful; see the notes after them.", "values": {"formation_energy_eV_per_atom": -0.128, "energy_above_hull_meV_per_atom": 6, "cohesive_energy_eV_per_atom": 2.87, "band_gap_eV": 0.0, "states_at_fermi_level_per_eV_per_atom": 0.28, "unenhanced_sommerfeld_coefficient_mJ_per_K2_per_mol_of_atoms": 0.65, "density_g_per_cm3": 8.66, "volume_Å3_per_atom": 12.29, "magnetic_order": "none", "dimensions_of_bonding": 3, "is_polar": false, "nearest_neighbours_Å": {"Ni–Zn": 2.48, "Cu–Zn": 2.5}, "neighbours": {"Ni": "8 Zn (4 at 2.48 and 4 at 2.50 Å) and 6 Cu (2 at 2.87 and 4 at 2.93 Å)", "Cu1": "8 Zn (4 at 2.50 and 4 at 2.53 Å), 2 Ni at 2.87 Å and 4 Cu at 2.94 Å", "Cu2": "8 Zn (6 at 2.51 and 2 at 2.53 Å), 4 Cu (2 at 2.87 and 2 at 2.92 Å) and 2 Ni at 2.93 Å", "Cu3": "8 Zn (6 at 2.53 and 2 at 2.55 Å) and 6 Cu (2 at 2.87, 2 at 2.89 and 2 at 2.94 Å)", "Zn1": "2 Ni at 2.50 Å, 6 Cu (2 at 2.51, 2 at 2.53 and 2 at 2.55 Å) and 6 Zn (1 at 2.83, 4 at 2.90 and 1 at 2.92 Å)", "Zn2": "1 Ni at 2.48 Å, 7 Cu (1 at 2.50, 2 at 2.51 and 4 at 2.53 Å) and 6 Zn at 2.84 to 2.97 Å"}, "lowest_mixture_of_other_formulas": [{"formula": "Cu5Zn8", "space_group": "I-43m", "share_of_atoms": 0.57, "formation_energy_eV_per_atom": -0.126, "structure_is_from": "the Materials Project"}, {"formula": "Cu3Zn", "space_group": "Pm-3m", "share_of_atoms": 0.263, "formation_energy_eV_per_atom": -0.076, "structure_is_by_analogy": true}, {"formula": "NiZn", "space_group": "P4/mmm", "share_of_atoms": 0.167, "formation_energy_eV_per_atom": -0.254, "structure_is_from": "the Materials Project"}], "energy_above_that_mixture_meV_per_atom": 6}, "structure": {"cell": {"a": 4.131, "b": 12.415, "c": 5.75}, "sites": [["Ni", "2a", 0, 0, 0], ["Cu", "2d", 0, 0, 0.5], ["Cu", "4i", 0, 0.3329, 0], ["Cu", "4j", 0, 0.3311, 0.5], ["Zn", "4l", 0, 0.5, 0.2465], ["Zn", "8n", 0, 0.1641, 0.2472]], "relaxed_in": "r²SCAN", "before_relaxation": {"source": "a calculated one from the Alexandria database", "space_group": "C2/m", "cell": {"a": 3.827, "b": 11.482, "c": 7.041, "beta": 90.72}, "sites": [["Ni", "2a", 0, 0, 0], ["Cu", "2c", 0, 0, 0.5], ["Cu", "4g", 0, 0.333, 0], ["Cu", "4h", 0, 0.3315, 0.5], ["Zn", "4i", 0.4989, 0, 0.7544], ["Zn", "8j", 0.0005, 0.1644, 0.2467]]}}, "notes_on_the_results": {"notes": ["The crystal's relaxation moved far from the starting structure.", "The crystal's relaxation began in space group C2/m with 12 atoms in the primitive cell, and ended within 0.03 Å of the higher symmetry of space group Cmmm.", "Another structure of this formula, one from Alexandria in space group Immm, lies 1 meV per atom above the crystal, which counts as a tie, and has nearly the same volume.", "No lower state came from starting with parallel or opposed spins."]}, "run_times": {"relaxation_and_ground_state": ["The learned potential PET-OMat, first guess at the structure, which DFT may not use (12 atoms): 11 s on 4 vCPUs (Intel Xeon).", "r²SCAN single point, 9 runs (12 atoms): from 17 s (288 k-points, light settings) to 36 s (600 k-points) on 4 vCPUs (Intel Xeon), summing to 3.9 min.", "r²SCAN single point, 4 runs (24 atoms, spin-polarised, light settings): from 25 s (120 k-points) to 41 s (144 k-points) on 16 vCPUs (Intel Xeon), summing to 2.3 min.", "r²SCAN relaxation, 2 runs (12 atoms): 37 s (240 k-points, 9 steps) and 54 s (600 k-points, 14 steps) on 16 vCPUs (Intel Xeon).", "r²SCAN single point with band energies (12 atoms, 320 k-points, bands at 256 k-points): 27 s on 16 vCPUs (Intel Xeon).", "Together these used 84 vCPU-minutes."]}}